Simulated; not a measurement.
{"formula": "K4HI2Cl", "space_group": "P2/m", "property": "electric field gradients and quadrupole couplings", "method": {"name": "r²SCAN+rVV10", "program": "dft", "known_error": "In our tests on 74 crystals, 83 quadrupole couplings of various elements lay typically 10% from the measured ones, and within 25% four times in five, though small ones can be far off."}, "notes": ["The gradients are for atoms at rest. Vzz is the tensor's principal value of largest size. A coupling is the size of eQVzz/h, for the isotope's tabulated quadrupole moment Q (Stone, IAEA, INDC(NDS)-0833, 2021). A site's number counts its element's sites in the structure's order.", "Spin–orbit coupling is left out, which can move the gradients at and beside I. In our tests it moved some heavy elements' by next to nothing, and Bi's in Bi₂Se₃ by over half.", "Our tests had no ²H.", "The remaining notes are on the crystal's structure and ground state.", "The gap in r²SCAN+rVV10 is typically 20 to 30% too narrow, by our tests."], "values": {"sites": {"K1": {"Vzz_1e21_V_per_m2": 0.33, "asymmetry": 0.02, "isotope": "39K", "quadrupole_coupling_size_MHz": 0.479, "highest_NQR_line_MHz": 0.24}, "K2": {"Vzz_1e21_V_per_m2": -0.37, "asymmetry": 0.63, "isotope": "39K", "quadrupole_coupling_size_MHz": 0.543, "highest_NQR_line_MHz": 0.289}, "H": {"Vzz_1e21_V_per_m2": -0.019, "asymmetry": 0.07, "isotope": "2H", "quadrupole_coupling_size_MHz": 0.0013, "highest_NQR_line_MHz": 0.001}, "I1": {"Vzz_1e21_V_per_m2": 7.64, "asymmetry": 0.2, "isotope": "127I", "quadrupole_coupling_size_MHz": 127, "highest_NQR_line_MHz": 37.8}, "I2": {"Vzz_1e21_V_per_m2": 7.05, "asymmetry": 0.21, "isotope": "127I", "quadrupole_coupling_size_MHz": 117, "highest_NQR_line_MHz": 34.9}, "Cl": {"Vzz_1e21_V_per_m2": -1.51, "asymmetry": 0.28, "Vzz_axis": "at 56° to its shortest bond (to K)", "isotope": "35Cl", "quadrupole_coupling_size_MHz": 2.98, "highest_NQR_line_MHz": 1.51}}}, "structure": {"cell": {"a": 7.965, "b": 4.603, "c": 8.045, "beta": 109.18}, "sites": [["K", "2m", 0.2538, 0, 0.787], ["K", "2n", 0.2303, 0.5, 0.2106], ["H", "1a", 0, 0, 0], ["I", "1f", 0, 0.5, 0.5], ["I", "1g", 0.5, 0, 0.5], ["Cl", "1e", 0.5, 0.5, 0]], "relaxed_in": "r²SCAN+rVV10", "starting_structure": "a calculated one from the Alexandria database"}, "ground_state": {"method": "r²SCAN+rVV10", "program": "dft", "energy_above_hull_meV_per_atom": 43, "magnetic_order": "none"}, "notes_on_the_results": {"notes": ["By Löwdin's projections, Cl's p orbital along the axis of Vzz holds 1.95 electrons, and the two across it 1.93 each on average. These counts move charge from anions to cations, so they compare only between sites with like neighbours, and to about 0.03 electron. In our tests an imbalance of under 0.2 electron followed the gradient poorly."]}, "run_times": {"this_property": ["r²SCAN+rVV10 single point with electric field gradients (8 atoms, 128 k-points): 28 s on 4 vCPUs (Intel Xeon).", "r²SCAN+rVV10 single point (8 atoms, 128 k-points): 37 s on 4 vCPUs (Intel Xeon).", "Together these used 4.3 vCPU-minutes."]}}